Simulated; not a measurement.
{"formula": "HfZrMoPd", "space_group": "P4mm", "property": "electric field gradients and quadrupole couplings", "method": {"name": "r²SCAN", "program": "our DFT code", "known_error": "In our tests on 74 crystals, 83 quadrupole couplings of various elements lay typically 10% from the measured ones, and within 25% four times in five, though small ones can be far off."}, "notes": ["The gradients are for atoms at rest. Vzz is the tensor's principal value of largest size. A coupling is the size of eQVzz/h, for the isotope's tabulated quadrupole moment Q (Stone, IAEA, INDC(NDS)-0833, 2021).", "Spin–orbit coupling is left out, which can move the gradients at and beside Hf. In our tests it moved some heavy elements' by next to nothing, and Bi's in Bi₂Se₃ by over half.", "The gradient at Pd is what is left of large parts that cancel. In our repeats of gradients over 0.3 × 10²¹ V/m² that passed our other checks, our DFT code's and VASP's sizes differed by over a quarter at 3 of 36 sites of Pd and 12 of 55 of Pt."], "caution": "Some of these results are doubtful; see the notes after them.", "structure": {"cell": {"a": 3.337, "c": 6.57}, "sites": [["Hf", "1a", 0, 0, 0], ["Zr", "1a", 0, 0, 0.4816], ["Mo", "1b", 0.5, 0.5, 0.2397], ["Pd", "1b", 0.5, 0.5, 0.7453]], "relaxed_in": "r²SCAN", "starting_structure": "a calculated one from the Alexandria database"}, "values": {"sites": {"Hf": {"Vzz_1e21_V_per_m2": 7.9, "asymmetry": 0.0, "Vzz_axis": "along c (towards a neighbouring Zr)", "isotope": "177Hf", "quadrupole_coupling_size_MHz": 644, "highest_NQR_line_MHz": 138}, "Zr": {"Vzz_1e21_V_per_m2": 2.58, "asymmetry": 0.0, "isotope": "91Zr", "quadrupole_coupling_size_MHz": 11.0, "highest_NQR_line_MHz": 3.29}, "Mo": {"Vzz_1e21_V_per_m2": 8.96, "asymmetry": 0.0, "isotope": "95Mo", "quadrupole_coupling_size_MHz": 4.77, "highest_NQR_line_MHz": 1.43}, "Pd": {"Vzz_1e21_V_per_m2": -9.55, "asymmetry": 0.0, "isotope": "105Pd", "quadrupole_coupling_size_MHz": 152, "highest_NQR_line_MHz": 45.7}}}, "ground_state": {"method": "r²SCAN", "program": "our DFT code", "energy_above_hull_meV_per_atom": 1, "magnetic_order": "none"}, "notes_on_the_results": {"notes": ["At Zr, Mo and Pd, a coarser mesh of k-points may change the gradient by up to a quarter, or by 0.04 × 10²¹ V/m² where it is small."]}, "run_times": {"this_property": ["Our DFT code, r²SCAN single point with electric field gradients (4 atoms, 13,750 k-points): 27 s on 16 vCPUs (AMD EPYC).", "Our DFT code, r²SCAN single point with electric field gradients (4 atoms, 5,202 k-points): 38 s on 4 vCPUs (AMD EPYC).", "Together these used 9.7 vCPU-minutes."]}}